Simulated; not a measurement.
{"formula": "Sr2AlSn2", "space_group": "Ibam", "property": "optical response and colour of a metal", "method": {"name": "r²SCAN", "program": "dft", "known_error": "In our tests on 21 metals, its reflectance near 633 nm missed the measured one by 4 percentage points in the median, but by 19 to 28 in copper, TiN and AuAl₂, and in an earlier test by 38 in VN."}, "notes": ["The spectrum is that of independent particles, without local fields or spin–orbit coupling. The free electrons' damping isn't calculated, but taken as 0.1 eV. The transitions between bands are smeared by 0.1 eV, and their lifetimes, which would smooth peaks and dips, are left out.", "A reflectance is a flat surface's at normal incidence, and the colour is that of its mirror reflection in daylight. They and ε are means over polarisations. The film is free-standing and has that mean ε, and the sunlight is AM1.5G. The sphere is far smaller than the wavelength, and a value for a range is a mean over photon energy. The dip is the lowest clear local minimum from 390 to 750 nm, and its place is only rough.", "The lowest plasmon is taken as the first energy at which ε₁ rises through zero with an ε₂ under 2, or under 5 if that zero is sharp. The strongest peak of energy loss can lie far higher. Over 8 eV ε₁ often grazes zero, so the plasmon can be many eV wide, and another zero could have counted. Its energy hasn't been tested against measurement."], "values": {"unscreened_plasma_energy_of_free_electrons_eV": 2.52, "least_unscreened_plasma_energy_over_polarisations_eV": 1.39, "polarisation_of_plasmon_and_onset": "along c", "lowest_plasmon_eV": 11.63, "interband_onset_eV": null, "reflectance_percent": {"450 nm": 49, "550 nm": 39, "633 nm": 36, "650 nm": 37}, "permittivity_at_633_nm": {"ε1": 7.9, "ε2": 10}, "dip_in_reflectance": {"wavelength_nm": 400, "reflectance_percent": 43}, "interband_ε2": {"0.5 eV": 21, "0.75 eV": 20, "1 eV": 8.3, "1.25 eV": 6.5, "1.5 eV": 9.4, "2 eV": 10, "3 eV": 13, "5 eV": 5.7}, "colour_CIELAB": {"L*": 69, "a*": 0, "b*": -10, "C*": 10}, "sunlight_absorbed_by_an_opaque_piece_percent": 58, "daylight_through_a_10_nm_film_percent": 34, "width_of_hyperbolic_range_eV": 0.0, "absorption_of_a_small_sphere_in_water_um2_per_um3": {"400 to 700 nm": 13, "700 to 1350 nm": 7.4}, "mean_interband_ε2_from_800_to_2500_nm": 13}, "structure": {"cell": {"a": 7.096, "b": 13.927, "c": 6.74}, "sites": [["Sr", "8j", 0.199, 0.3598, 0], ["Al", "4a", 0, 0, 0.25], ["Sn", "8j", 0.2161, 0.1124, 0]], "relaxed_in": "r²SCAN", "starting_structure": "a calculated one from the Alexandria database"}, "ground_state": {"method": "r²SCAN", "program": "dft", "energy_above_hull_meV_per_atom": 84, "magnetic_order": "none"}, "notes_on_the_results": {"notes": ["The free electrons' plasma energy is 2.52 eV (2.3 along a, 1.4 along b and 3.4 along c). The plasmon is given for light polarised along c, where the crystal conducts best. That polarisation's ε₁ first rises through zero at 1.23 eV, but with an ε₂ of 8.0 that is too damped to count as a plasmon. The lowest zero that is sharp, or has little loss, is the plasmon at 11.63 eV.", "Up to 8 eV, the mean ε₂ of the transitions between bands has a local peak of 17 at 2.7 eV. For light polarised along c, the ε₂ of the transitions between bands is already over 1 at 0.3 eV, the lowest energy that is looked at, so no onset is given. A clear window, in which it stays under 1 just above the plasmon, is looked for only where the plasmon lies under 5 eV.", "At 633 nm, depending on the polarisation, it reflects 37% along a, 39% along b and 33% along c, a contrast of 7 points by the unrounded values.", "Between 0.5 and 5 eV, a small sphere of it in water absorbs with its most prominent peak at 1.01 eV, where its cross-section for each volume is 9.4 μm² per μm³ and ε is 0.38 + 6.1i for the polarisation that absorbs most. By 5 eV that cross-section has risen further, to 99. The sphere's plasmon needs ε₁ near −3.5 and a small ε₂.", "From 0.3 eV, the lowest energy that is looked at, to 1.22 eV, ε₁ is negative for one polarisation and positive for another, and that is the widest of several such stretches. But to count as hyperbolic it has to be larger in size than ε₂ in both, and no such range is 0.05 eV wide. Within that stretch it comes nearest at 1.00 eV, where ε is 0.02 + 6.4i along a, 6.4 + 10i along b and −6.1 + 10i along c."]}, "run_times": {"this_property": ["r²SCAN single point with independent-particle optics (10 atoms, 200 k-points, 100-point k-mesh for the optics, 161 bands, k·p interpolation between the k-points): 3.0 min on 4 vCPUs (Intel Xeon)."]}}